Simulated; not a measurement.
{"material": "amorphous Hf₀.₇Al₀.₃O₁.₃₅N₀.₃₄ on InP", "family": "amorphous insulators on silicon, germanium and other cubic channels", "design": {"channel": "InP", "host": "Hf", "guest": "Al", "share": 0.3, "nitrogen": 0.2}, "what": "one cell of amorphous Hf₀.₇Al₀.₃O₁.₃₅N₀.₃₄", "formula": "Al12Hf28N14O53", "method": "Quenched from the melt with the learned potential PET-MAD, which also gave the vibrations, and relaxed with its cell in r²SCAN (our DFT code). The gap with vibrations is from one snapshot, so its difference from the gap at rest is noisy. A gap is at Γ. It passes over one filled level for every 20 anions, and up to as many empty ones that are spread over fewer than ten atoms. The optical permittivity is from r²SCAN in VASP.", "check_against_measurements": {"summary": "This method failed its check, against internal photoemission from one group on 12 channels and photoemission from seven groups on silicon. Between channels, a change in the insulator's conduction edge over the channel's valence edge was 0.68 eV off (root mean square), where 0.5 was allowed and predicting no change gives 0.70. A change of insulator was 0.69 eV off for electrons, against 0.64, and 0.87 for holes, against 0.92. Without silica, both were about twice as far off as predicting no change. Against internal photoemission, the conduction edges of insulators other than silica lay 0.5 eV too low on silicon, on average, and 0.5 eV too high on germanium. Barriers for holes were 0.7 eV too high on average, and Al₂O₃'s and HfO₂'s on silicon 0.9 to 2.3 eV too high. Nine of the alloy channels weren't compared, SiGe among them. The channel's gap, which the barrier for electrons subtracts, is unchecked, as are the density, the permittivity and the bonds.", "properties": {}}, "caveats": ["By our own rule, a cell is partly crystallised if its cations' strongest Bragg peak is over half a perfect crystal's. Glassy ones have 0.15 to 0.4 of it, and some lie between.", "The hybrid's gaps of these glasses can miss those of real films by about 2 eV either way. Silica's is 9.9 eV against a measured 8.9 (Afanas'ev and Stesmans, 2000)."], "quench_ps": 13.8, "partly_crystallised": false, "density_g_cm3": 7.561, "optical_permittivity_zz": 4.218, "gap_ev": {"r2scan": 3.638, "hse06": 4.533, "dielectric_dependent_pbe0": 5.171, "dielectric_dependent_pbe0_with_vibrations": 5.032}, "cations": {"Al": {"anions_around": 4.167, "median_bond_angstrom": 1.807}, "Hf": {"anions_around": 6.143, "median_bond_angstrom": 2.119}}, "largest_force_left_ev_angstrom": 0.051, "structure_from_learned_potential": {"lattice_angstrom": [[11.185, 0.0, 0.0], [0.0, 11.185, 0.0], [0.0, 0.0, 11.185]], "sites_fractional": [["Al", 0.5559, 0.1122, 0.8301], ["O", 0.7602, 0.5105, 0.0243], ["O", 0.1865, 0.5915, 0.0756], ["Al", 0.5129, 0.4351, 0.5322], ["Hf", 0.5969, 0.963, 0.3482], ["O", 0.1421, 0.3215, 0.9739], ["O", 0.5237, 0.5741, 0.6123], ["Hf", 0.2994, 0.0613, 0.2189], ["O", 0.3259, 0.7642, 0.1214], ["O", 0.0751, 0.8073, 0.9886], ["O", 0.4712, 0.3659, 0.6645], ["O", 0.6416, 0.142, 0.3232], ["O", 0.6125, 0.6588, 0.8538], ["N", 0.9109, 0.7709, 0.4707], ["Hf", 0.1231, 0.4254, 0.1304], ["Al", 0.6734, 0.2886, 0.359], ["Hf", 0.8213, 0.4429, 0.1911], ["O", 0.1801, 0.4635, 0.5169], ["Al", 0.3576, 0.2693, 0.7052], ["Hf", 0.7813, 0.2761, 0.7232], ["O", 0.8226, 0.8076, 0.9711], ["Al", 0.8569, 0.189, 0.0418], ["Hf", 0.983, 0.2083, 0.2981], ["Hf", 0.4994, 0.748, 0.5472], ["O", 0.597, 0.9583, 0.8188], ["O", 0.1703, 0.9452, 0.1472], ["O", 0.0882, 0.3656, 0.7467], ["Hf", 0.8454, 0.9183, 0.1133], ["N", 0.1446, 0.0966, 0.799], ["O", 0.8594, 0.405, 0.6179], ["O", 0.6036, 0.7057, 0.1135], ["N", 0.5547, 0.7686, 0.3632], ["Hf", 0.6484, 0.9916, 0.6296], ["Hf", 0.9344, 0.8321, 0.6422], ["O", 0.8102, 0.9371, 0.7094], ["Hf", 0.9802, 0.6911, 0.8725], ["O", 0.942, 0.1835, 0.6944], ["N", 0.8334, 0.3252, 0.3436], ["N", 0.848, 0.2727, 0.8959], ["Hf", 0.4112, 0.4024, 0.2414], ["Al", 0.3458, 0.9921, 0.4776], ["O", 0.0608, 0.2327, 0.4647], ["Al", 0.6388, 0.6076, 0.0028], ["Hf", 0.7157, 0.8048, 0.8141], ["Hf", 0.0879, 0.1182, 0.61], ["Hf", 0.1408, 0.9843, 0.9624], ["O", 0.9609, 0.2926, 0.137], ["Hf", 0.5862, 0.172, 0.1391], ["N", 0.7438, 0.8742, 0.2546], ["O", 0.2446, 0.9988, 0.5994], ["Hf", 0.2429, 0.7436, 0.7619], ["Hf", 0.3676, 0.6029, 0.041], ["Al", 0.2199, 0.5556, 0.3933], ["O", 0.9829, 0.5187, 0.1982], ["Hf", 0.2337, 0.2862, 0.4224], ["O", 0.4289, 0.5752, 0.2157], ["O", 0.3318, 0.3588, 0.8347], ["O", 0.6591, 0.4047, 0.8128], ["O", 0.5853, 0.349, 0.2409], ["O", 0.5181, 0.504, 0.9833], ["N", 0.2216, 0.4228, 0.2892], ["O", 0.1611, 0.1918, 0.257], ["N", 0.1099, 0.6062, 0.7347], ["O", 0.4114, 0.3783, 0.425], ["N", 0.7706, 0.5886, 0.2921], ["O", 0.4006, 0.1275, 0.7696], ["N", 0.648, 0.1604, 0.6985], ["O", 0.9686, 0.8068, 0.2166], ["O", 0.632, 0.7992, 0.6468], ["Hf", 0.3538, 0.2509, 0.9869], ["N", 0.5008, 0.9581, 0.514], ["O", 0.3459, 0.6457, 0.4309], ["Hf", 0.8835, 0.9273, 0.3885], ["Hf", 0.5033, 0.5073, 0.7933], ["O", 0.3264, 0.1281, 0.3952], ["O", 0.2781, 0.9014, 0.8542], ["O", 0.3994, 0.2265, 0.1715], ["O", 0.1373, 0.6694, 0.3151], ["O", 0.3483, 0.7769, 0.6331], ["O", 0.7516, 0.0701, 0.0786], ["O", 0.9952, 0.9914, 0.5264], ["O", 0.2716, 0.0971, 0.0268], ["O", 0.0194, 0.5296, 0.9401], ["O", 0.657, 0.3922, 0.4815], ["O", 0.9303, 0.0479, 0.2542], ["Al", 0.8182, 0.437, 0.4668], ["Hf", 0.0289, 0.227, 0.8581], ["O", 0.4886, 0.0158, 0.2034], ["N", 0.5285, 0.1986, 0.9664], ["O", 0.071, 0.8299, 0.7599], ["N", 0.8563, 0.7027, 0.7465], ["Hf", 0.9409, 0.6559, 0.3359], ["O", 0.9534, 0.5243, 0.4602], ["Hf", 0.1398, 0.7655, 0.1531], ["Al", 0.726, 0.3721, 0.9518], ["Hf", 0.0367, 0.4846, 0.6201], ["Al", 0.2841, 0.0217, 0.7512], ["N", 0.332, 0.6058, 0.8554], ["O", 0.3139, 0.906, 0.342], ["O", 0.7413, 0.9902, 0.4724], ["O", 0.7346, 0.2923, 0.0929], ["Al", 0.6726, 0.7182, 0.2548], ["O", 0.3223, 0.4171, 0.0707], ["O", 0.9845, 0.085, 0.994], ["Hf", 0.3932, 0.7433, 0.2922], ["Hf", 0.1766, 0.4818, 0.8606], ["O", 0.2478, 0.238, 0.6008]]}, "structure_after_r2scan": {"lattice_angstrom": [[11.088, 0.044, -0.007], [0.044, 11.068, -0.212], [-0.007, -0.212, 11.396]], "sites_fractional": [["Al", 0.5611, 0.1225, 0.8288], ["O", 0.746, 0.4849, 0.031], ["O", 0.1814, 0.5724, 0.067], ["Al", 0.5166, 0.4324, 0.5385], ["Hf", 0.5901, 0.9594, 0.3505], ["O", 0.134, 0.3275, 0.9746], ["O", 0.5253, 0.5766, 0.6132], ["Hf", 0.3036, 0.0615, 0.2131], ["O", 0.326, 0.7552, 0.124], ["O", 0.0992, 0.8018, 0.974], ["O", 0.4652, 0.3719, 0.6674], ["O", 0.6402, 0.1399, 0.3205], ["O", 0.6187, 0.6586, 0.8556], ["N", 0.9177, 0.777, 0.4622], ["Hf", 0.1293, 0.3987, 0.1459], ["Al", 0.6772, 0.2873, 0.3617], ["Hf", 0.8208, 0.4324, 0.188], ["O", 0.1804, 0.4719, 0.5212], ["Al", 0.3522, 0.2777, 0.7115], ["Hf", 0.776, 0.2851, 0.7264], ["O", 0.8294, 0.8074, 0.9597], ["Al", 0.8547, 0.1755, 0.0372], ["Hf", 0.9824, 0.2021, 0.2952], ["Hf", 0.4923, 0.7461, 0.5459], ["O", 0.5973, 0.9668, 0.8169], ["O", 0.1719, 0.9444, 0.1422], ["O", 0.0809, 0.3722, 0.7535], ["Hf", 0.8372, 0.9036, 0.1189], ["N", 0.1435, 0.1035, 0.7975], ["O", 0.8616, 0.4093, 0.6205], ["O", 0.6244, 0.7077, 0.1102], ["N", 0.5507, 0.7656, 0.362], ["Hf", 0.6441, 0.9944, 0.6285], ["Hf", 0.9365, 0.838, 0.6368], ["O", 0.808, 0.9411, 0.704], ["Hf", 0.9736, 0.7044, 0.8651], ["O", 0.9408, 0.192, 0.6931], ["N", 0.8385, 0.32, 0.3464], ["N", 0.8324, 0.2583, 0.8971], ["Hf", 0.4187, 0.4017, 0.2475], ["Al", 0.3404, 0.9978, 0.4728], ["O", 0.065, 0.23, 0.4577], ["Al", 0.6454, 0.6022, 0.9996], ["Hf", 0.7136, 0.8069, 0.8056], ["Hf", 0.0869, 0.1276, 0.6091], ["Hf", 0.1454, 0.9876, 0.9585], ["O", 0.9582, 0.2803, 0.1373], ["Hf", 0.5907, 0.1644, 0.1441], ["N", 0.7422, 0.8708, 0.2625], ["O", 0.2452, 0.0065, 0.597], ["Hf", 0.2447, 0.7474, 0.7714], ["Hf", 0.3655, 0.5922, 0.0433], ["Al", 0.2189, 0.5621, 0.3999], ["O", 0.9901, 0.5011, 0.205], ["Hf", 0.2358, 0.2963, 0.4271], ["O", 0.4402, 0.5734, 0.2137], ["O", 0.3279, 0.3642, 0.843], ["O", 0.6542, 0.4047, 0.816], ["O", 0.595, 0.3511, 0.2458], ["O", 0.517, 0.505, 0.9792], ["N", 0.2337, 0.4294, 0.2981], ["O", 0.1606, 0.2156, 0.2408], ["N", 0.112, 0.6118, 0.7422], ["O", 0.4203, 0.3732, 0.4279], ["N", 0.775, 0.5844, 0.2907], ["O", 0.3987, 0.1385, 0.7806], ["N", 0.6441, 0.1669, 0.6954], ["O", 0.9662, 0.7872, 0.1982], ["O", 0.6244, 0.8019, 0.647], ["Hf", 0.3615, 0.2523, 0.9819], ["N", 0.4948, 0.9594, 0.5131], ["O", 0.348, 0.6485, 0.4365], ["Hf", 0.8788, 0.9326, 0.3916], ["Hf", 0.5013, 0.5148, 0.7941], ["O", 0.3171, 0.1304, 0.3887], ["O", 0.285, 0.9132, 0.8504], ["O", 0.41, 0.2221, 0.1702], ["O", 0.1477, 0.673, 0.3091], ["O", 0.3458, 0.7755, 0.6408], ["O", 0.7495, 0.055, 0.0759], ["O", 0.991, 0.9999, 0.5262], ["O", 0.278, 0.0998, 0.0269], ["O", 0.9969, 0.5468, 0.9314], ["O", 0.6621, 0.3908, 0.4859], ["O", 0.9318, 0.0366, 0.2518], ["Al", 0.8251, 0.4347, 0.4713], ["Hf", 0.021, 0.2296, 0.8579], ["O", 0.4883, 0.0086, 0.2008], ["N", 0.5473, 0.2205, 0.9658], ["O", 0.0707, 0.8406, 0.7551], ["N", 0.8555, 0.7074, 0.7308], ["Hf", 0.9443, 0.65, 0.3332], ["O", 0.956, 0.5284, 0.4636], ["Hf", 0.1391, 0.7595, 0.1421], ["Al", 0.6906, 0.3428, 0.9591], ["Hf", 0.0362, 0.4908, 0.6279], ["Al", 0.2839, 0.0279, 0.7476], ["N", 0.3315, 0.6097, 0.8628], ["O", 0.3144, 0.9083, 0.3377], ["O", 0.7339, 0.9949, 0.4731], ["O", 0.7375, 0.2743, 0.103], ["Al", 0.6725, 0.7118, 0.2569], ["O", 0.3293, 0.4065, 0.0809], ["O", 0.9874, 0.0835, 0.9878], ["Hf", 0.3865, 0.7382, 0.2942], ["Hf", 0.1626, 0.4914, 0.8745], ["O", 0.2474, 0.247, 0.6021]]}, "run_times": ["r²SCAN and HSE06 on the channel's crystal in our DFT code (8 atoms): 28 s on 16 vCPUs (AMD EPYC).", "melt, quench and vibrations of the glass with PET-MAD, 6 runs (107 atoms): 1,385 to 3,462 s each on 4 vCPUs (AMD EPYC, Intel Xeon).", "r²SCAN relaxation of the glass in our DFT code, 6 runs (107 atoms): 176 to 462 s each on 16 vCPUs (AMD EPYC, Intel Xeon).", "levels of the glass in our DFT code, once with HSE06 and twice with dielectric-dependent PBE0, 6 runs (107 atoms): 370 to 725 s each on 16 vCPUs (AMD EPYC, Intel Xeon).", "melt and quench of the insulator on the channel with PET-MAD, 10 runs (249 atoms): 1,075 to 2,695 s each on 16 vCPUs (AMD EPYC, Intel Xeon).", "r²SCAN relaxation of the stack in our DFT code, 10 runs (249 atoms): 349 to 928 s each on 16 vCPUs (AMD EPYC, Intel Xeon)."]}